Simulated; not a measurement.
{"property": "hyperfine couplings of a paramagnetic defect, as ESR and ENDOR would see them", "host": "hexagonal La₂O₃", "formula": "La2O3", "defect": "Si on a site of La next to a vacancy of O", "symbol": "Si_La–v_O", "charge": 2, "spin_S": "1/2", "lies_on": "site 1 of O's 2 kinds (6 La at a mean 2.73 Å in the crystal)", "method": "Every coupling is calculated by DFT, and not measured, in the plane-wave PAW program VASP 6.6.1 (a patched build), with the tensors as in Szász, Hornos, Marsman and Gali (Phys. Rev. B 88, 075202). Each is under its method's name: the screened hybrid HSE06; DD-PBE0, an unscreened hybrid with a share of 1/ε∞ = 0.225 of exact exchange (with ε∞ from r²SCAN in our DFT code); the meta-GGA r²SCAN; or the GGA PBEsol. With less exact exchange a trapped carrier tends to spread further. The cell has 120 sites, on r²SCAN's lattice from our DFT code, with the Γ point alone, a cutoff of 400 eV and the PAW files La_GW, O and Si_GW. The starting structure and the spin came from an earlier search over sites, shapes and spins, in r²SCAN and HSE06 in our DFT code. HSE06 relaxed it at that spin, aiming at forces under 0.05 eV/Å. Each method was then made self-consistent at that one structure and spin, from HSE06's orbitals. The contact term includes VASP's perturbative term for the core's polarisation at O, which VASP finds with a GGA's potential in every method. It leaves out the frozen core's polarisation at La and Si. No quadrupole coupling is given for La, as the field gradient there depends too much on the PAW file or on spin–orbit coupling. The calculation is scalar-relativistic, with no spin–orbit coupling, and so has no g shift and no orbital term. It has no vibrations either. Nuclear spins, moments and abundances are from EasySpin's table, after Stone (IAEA INDC(NDS)-0658 and 0650).", "lab_check": "For nuclei other than transition-metal guests' own, the method passed its check against 73 measured couplings of 45 centres: HSE06's median error in a coupling's size was 7%, with 65 within 30%. DD-PBE0's was 7%, r²SCAN's 10% and PBEsol's 19%. HSE06's median error in 16 measured quadrupole couplings' sizes was 8%, and 58 of 71 centres had the point group of their source's model. Signs weren't checked, and many of the measured values were read from abstracts or from others' tables. Another 8 measured centres have no finished calculation.", "known_error": "In tests in HSE06 on a few centres, the largest coupling of the atom with the most spin changed by up to 7% in a cell twice as large (5 centres, in SiC, AlN, Si₃N₄ and HfO₂), by up to 3% with a higher cutoff and finer grids (9 centres), and by under 1% when relaxed further (10). In the first two of those tests, weaker couplings changed by up to 11% and 6%. All of those were at the Γ point. For five more centres in smaller cells of InGaZnO₄, In₂O₃ and ZnO, three of them at a mean-value point, the higher cutoff and finer grids changed none by over 4%. In narrower gaps the spin reaches further, and the errors are larger: for Se⁺ in Si, in PBEsol, 512 sites on a mesh changed the nearest Si's coupling by about 20%, and a weaker one by over a factor of two. Each PAW file was tested on a few small radicals or free ions, against all-electron X2C in PySCF in the same functional, with the coupling's operator by our own code. Each isotope below has VASP's error in a for the worst test with s-like spin, and for the worst with pure p or d spin, whose a comes from polarisation alone, where there was such a test. Those errors are percentages of the all-electron HSE06 value, and a positive one lies on the side away from zero. With p or d spin, much of r²SCAN's and PBEsol's difference from HSE06 in a is this error in the core's treatment, so b and the atoms' spins compare the functionals more fairly. The field gradients weren't tested in that way. Quadrupole couplings of B, Zn, Ga, Ge and In may be somewhat off. Searching 61 defects again, with three times the random moves, found a lower state at 7 of their 183 stable charges (4%).", "definitions": "Couplings are for H = S·A·I, with the state's whole spin S, and include the sign of the isotope's magnetic moment. The isotropic part a is the contact term. The axial part b is half of the dipolar principal value of largest size, so an axial tensor has a + 2b along its axis and a − b across it. At g = 2, 28.0 MHz splits a line by 1 mT. Vzz is the electric field gradient's principal value of largest size, and η is |Vxx − Vyy|/|Vzz|. In the methods other than HSE06, b and Vzz are from the principal values whose axes lie nearest to HSE06's. An atom's spin is the net spin, in electrons, of all the space that is nearer to it than to any other atom, so a vacancy's is shared among its neighbours. The parts by angular momentum are those within its PAW sphere, which misses much of a diffuse orbital and can take in some of a neighbour's. Places are in Å from the defect's middle. They and the axes are in the Cartesian frame of the primitive cell below. A small v is a vacancy.", "structure_in_HSE06": {"in_words": "One Si lies 0.84 Å from a 7-fold site of La, with 4 O at 1.65 to 1.68 Å. A 6-fold site of O is empty, 3.23 Å from the Si.", "atoms_as_element_x_y_z_spin": ["Si 0.00 -1.11 -1.17 0.00", "O 0.00 -2.73 -0.83 0.00", "O 1.39 -0.28 -0.83 0.04", "O -1.39 -0.28 -0.84 0.04", "O 0.00 -1.13 -2.85 0.00", "La -1.99 2.25 -0.36 0.15", "La 1.99 2.25 -0.36 0.15", "La 0.00 3.47 2.71 0.20", "La -2.04 -0.13 2.68 0.10", "La 2.04 -0.13 2.68 0.10", "O -1.92 2.19 3.29 0.05", "O 1.92 2.19 3.29 0.05", "O 0.00 -1.14 3.26 0.02", "O 0.00 3.38 -0.99 0.04", "La -2.00 0.01 -3.59 0.00", "La 2.01 0.01 -3.59 0.00", "La 0.00 -3.43 -3.61 0.00", "O -2.35 -2.44 1.30 0.00", "O 2.35 -2.44 1.30 0.00", "O -3.76 1.00 1.05 0.00", "O 3.76 1.00 1.05 0.00"]}, "spin_on_all_atoms_by_element": {"HSE06": {"La": 0.71, "O": 0.29, "Si": 0.0}, "DD-PBE0": {"La": 0.71, "O": 0.29, "Si": 0.0}, "r²SCAN": {"La": 0.72, "O": 0.28, "Si": 0.0}, "PBEsol": {"La": 0.72, "O": 0.28, "Si": 0.0}}, "isotopes": {"²⁹Si": {"I": "1/2", "γ/2π_MHz/T": -8.465, "natural_abundance_percent": 4.6832, "tests_on_radicals": {"with s-like spin": {"all_electron_a_in_HSE06_MHz": -416, "VASP's_error_percent": {"HSE06": 1, "r²SCAN": -5, "PBEsol": 2}}, "with pure p spin": {"all_electron_a_in_HSE06_MHz": -145, "VASP's_error_percent": {"HSE06": 3, "r²SCAN": -15, "PBEsol": 8}}, "VASP's_error_in_b_in_HSE06_percent": -1}}, "¹³⁹La": {"I": "7/2", "γ/2π_MHz/T": 6.061, "Q_barn": 0.2, "natural_abundance_percent": 99.91, "tests_on_radicals": {"with pure d spin": "none", "with s-like spin": {"all_electron_a_in_HSE06_MHz": 2920, "VASP's_error_percent": {"HSE06": -8, "r²SCAN": -11, "PBEsol": -17}}, "VASP's_error_in_b_in_HSE06_percent": -2}}, "¹⁷O": {"I": "5/2", "γ/2π_MHz/T": -5.774, "Q_barn": -0.0256, "natural_abundance_percent": 0.038, "tests_on_radicals": {"with s-like spin": {"all_electron_a_in_HSE06_MHz": -275, "VASP's_error_percent": {"HSE06": 3, "r²SCAN": 15, "PBEsol": 6}}, "with pure p spin": {"all_electron_a_in_HSE06_MHz": -58.8, "VASP's_error_percent": {"HSE06": 5, "r²SCAN": 69, "PBEsol": 19}}, "VASP's_error_in_b_in_HSE06_percent": 2}}}, "about_the_shells": "No symmetry was imposed on the runs. The approximate point group has those of the crystal's operations that keep the nearby atoms within 0.07 Å (0.2 Å in a flexible network, if its bonds match), and the main spins and their couplings within 15%, in HSE06 or on a mesh if one was run. Spins and tensors are averaged over it, since the supercell and its k-point often have less symmetry than the defect. Where they split like nuclei by more than that, the group found is too low. A shell is the nuclei of one element that lie about as far from the defect's middle and whose principal values match within about 5% of the largest, by symmetry or by chance. Its values are their mean, and its place, neighbours and axis are those of one of them. Only the defect's own atoms, those with the most spin and the most strongly coupled are given, and none that lies nearly as close to the defect's image in the next cell. The values are for one frozen structure, whose spin can be gathered on fewer atoms than ESR finds. A real centre that hops or tunnels between like distortions shows their average, and one on another of the host's sites may differ.", "approximate_point_group": "Cs", "shells": [{"nucleus": "²⁹Si", "count": 1, "role": "the defect's own", "place_Å": "0.00 -1.11 -1.17", "from_the_nearest_atom_with_the_most_spin_Å": 6.0, "neighbours": "4 O at 1.65 to 1.68 Å", "spin_on_each_atom": {"HSE06": 0.001, "DD-PBE0": 0.001, "r²SCAN": 0.001, "PBEsol": 0.001}, "isotropic_a_MHz": {"HSE06": 1.06, "DD-PBE0": 1.08, "r²SCAN": 1.05, "PBEsol": 0.96}, "axial_b_MHz": {"HSE06": -0.21, "DD-PBE0": -0.21, "r²SCAN": -0.23, "PBEsol": -0.2}, "principal_values_in_HSE06_MHz": [1.3, 1.25, 0.64], "axis_of_b_in_HSE06": "0.00 0.79 0.62"}, {"nucleus": "¹³⁹La", "count": 1, "role": "the one with the most spin in HSE06", "place_Å": "0.00 3.47 2.71", "neighbours": "6 O at 2.35 to 2.71 Å", "spin_on_each_atom": {"HSE06": 0.195, "DD-PBE0": 0.194, "r²SCAN": 0.197, "PBEsol": 0.187}, "spin_in_its_sphere_in_HSE06": {"s": 0.005, "p": 0.014, "d": 0.032, "f": 0.008}, "isotropic_a_MHz": {"HSE06": 258, "DD-PBE0": 257, "r²SCAN": 281, "PBEsol": 269}, "axial_b_MHz": {"HSE06": 32.6, "DD-PBE0": 32.7, "r²SCAN": 32.0, "PBEsol": 30.3}, "principal_values_in_HSE06_MHz": [323, 225, 225], "axis_of_b_in_HSE06": "0.00 0.77 0.64"}, {"nucleus": "¹³⁹La", "count": 2, "place_Å": "1.99 2.25 -0.36", "from_the_nearest_atom_with_the_most_spin_Å": 3.85, "neighbours": "6 O at 2.33 to 2.66 Å", "spin_on_each_atom": {"HSE06": 0.151, "DD-PBE0": 0.151, "r²SCAN": 0.153, "PBEsol": 0.149}, "spin_in_its_sphere_in_HSE06": {"s": 0.004, "p": 0.011, "d": 0.024, "f": 0.007}, "isotropic_a_MHz": {"HSE06": 186, "DD-PBE0": 186, "r²SCAN": 204, "PBEsol": 205}, "axial_b_MHz": {"HSE06": 25.0, "DD-PBE0": 25.1, "r²SCAN": 24.3, "PBEsol": 22.7}, "principal_values_in_HSE06_MHz": [236, 161, 161], "axis_of_b_in_HSE06": "-0.66 -0.33 0.67"}, {"nucleus": "¹³⁹La", "count": 2, "place_Å": "2.04 -0.13 2.68", "from_the_nearest_atom_with_the_most_spin_Å": 4.14, "neighbours": "6 O at 2.32 to 2.70 Å", "spin_on_each_atom": {"HSE06": 0.099, "DD-PBE0": 0.099, "r²SCAN": 0.101, "PBEsol": 0.103}, "spin_in_its_sphere_in_HSE06": {"s": 0.002, "p": 0.007, "d": 0.013, "f": 0.005}, "isotropic_a_MHz": {"HSE06": 107, "DD-PBE0": 109, "r²SCAN": 123, "PBEsol": 130}, "axial_b_MHz": {"HSE06": 15.7, "DD-PBE0": 15.9, "r²SCAN": 16.0, "PBEsol": 15.1}, "principal_values_in_HSE06_MHz": [139, 92.4, 91.0], "axis_of_b_in_HSE06": "0.71 -0.44 0.54"}, {"nucleus": "¹³⁹La", "count": 2, "place_Å": "1.96 2.20 5.73", "from_the_nearest_atom_with_the_most_spin_Å": 3.81, "neighbours": "7 O at 2.35 to 2.85 Å", "spin_on_each_atom": {"HSE06": 0.001, "DD-PBE0": 0.001, "r²SCAN": 0.001, "PBEsol": 0.002}, "isotropic_a_MHz": {"HSE06": 14.7, "DD-PBE0": 15.0, "r²SCAN": 14.4, "PBEsol": 19.3}, "axial_b_MHz": {"HSE06": 0.22, "DD-PBE0": 0.22, "r²SCAN": 0.21, "PBEsol": 0.19}, "principal_values_in_HSE06_MHz": [15.2, 14.6, 14.4], "axis_of_b_in_HSE06": "0.68 0.08 0.73"}, {"nucleus": "¹³⁹La", "count": 1, "place_Å": "0.00 3.39 -3.43", "from_the_nearest_atom_with_the_most_spin_Å": 6.13, "neighbours": "7 O at 2.38 to 2.75 Å", "spin_on_each_atom": {"HSE06": 0.001, "DD-PBE0": 0.001, "r²SCAN": 0.001, "PBEsol": 0.002}, "isotropic_a_MHz": {"HSE06": 12.7, "DD-PBE0": 12.9, "r²SCAN": 12.6, "PBEsol": 16.3}, "axial_b_MHz": {"HSE06": 0.24, "DD-PBE0": 0.24, "r²SCAN": 0.23, "PBEsol": 0.22}, "principal_values_in_HSE06_MHz": [13.2, 12.5, 12.5], "axis_of_b_in_HSE06": "0.00 -0.69 0.73"}, {"nucleus": "¹⁷O", "count": 2, "place_Å": "-1.39 -0.28 -0.84", "from_the_nearest_atom_with_the_most_spin_Å": 5.35, "neighbours": "1 Si at 1.65 Å and 3 La at 2.65 to 2.84 Å", "spin_on_each_atom": {"HSE06": 0.041, "DD-PBE0": 0.041, "r²SCAN": 0.039, "PBEsol": 0.038}, "spin_in_its_sphere_in_HSE06": {"s": 0.001, "p": 0.005}, "isotropic_a_MHz": {"HSE06": -6.67, "DD-PBE0": -6.73, "r²SCAN": -7.05, "PBEsol": -7.22}, "core's_part_of_a_in_HSE06_MHz": 0.85, "axial_b_MHz": {"HSE06": -1.28, "DD-PBE0": -1.27, "r²SCAN": -1.45, "PBEsol": -0.92}, "principal_values_in_HSE06_MHz": [-9.24, -5.46, -5.31], "axis_of_b_in_HSE06": "0.45 0.23 0.86", "quadrupole_coupling_eQVzz/h_MHz": {"HSE06": -3.1, "DD-PBE0": -3.09, "r²SCAN": -2.91, "PBEsol": -2.8}, "η_in_HSE06": 0.24}, {"nucleus": "¹⁷O", "count": 1, "place_Å": "0.00 5.76 3.25", "from_the_nearest_atom_with_the_most_spin_Å": 2.35, "neighbours": "4 La at 2.35 to 2.45 Å", "spin_on_each_atom": {"HSE06": 0.008, "DD-PBE0": 0.008, "r²SCAN": 0.008, "PBEsol": 0.008}, "spin_in_its_sphere_in_HSE06": {"s": 0.001, "p": 0.004}, "isotropic_a_MHz": {"HSE06": -6.5, "DD-PBE0": -6.48, "r²SCAN": -7.05, "PBEsol": -6.73}, "core's_part_of_a_in_HSE06_MHz": 0.56, "axial_b_MHz": {"HSE06": -0.93, "DD-PBE0": -0.93, "r²SCAN": -0.94, "PBEsol": -0.8}, "principal_values_in_HSE06_MHz": [-8.36, -5.6, -5.53], "axis_of_b_in_HSE06": "0.00 0.96 -0.28", "quadrupole_coupling_eQVzz/h_MHz": {"HSE06": -0.77, "DD-PBE0": -0.77, "r²SCAN": -0.72, "PBEsol": -0.76}, "η_in_HSE06": 0.27}], "agreement_between_methods": {"about": "Each is against HSE06. The overlap is 1 − Σ|s − s′|/Σ(|s| + |s′|) over all atoms, and is 1 where their spins are the same. The counts and the mean are over the shells above that have a principal value of 5 MHz or more in HSE06, and the mean is of the changes' sizes, in the principal value whose axis lies nearest to that of HSE06's largest. DD-PBE0 has nearly HSE06's share of exact exchange in this host, so their agreement is little test.", "DD-PBE0": {"overlap_of_the_atoms'_spins": 1.0, "shells_with_the_same_sign_of_a": "7 of 7", "same_strongest_shell": true, "mean_change_in_the_largest_principal_value_percent": 1}, "r²SCAN": {"overlap_of_the_atoms'_spins": 0.99, "shells_with_the_same_sign_of_a": "7 of 7", "same_strongest_shell": true, "mean_change_in_the_largest_principal_value_percent": 6}, "PBEsol": {"overlap_of_the_atoms'_spins": 0.97, "shells_with_the_same_sign_of_a": "7 of 7", "same_strongest_shell": true, "mean_change_in_the_largest_principal_value_percent": 12}}, "host_crystal": {"space_group": "P-3m1", "primitive_cell_Å": ["3.9352 0.0000 0.0000", "-1.9676 3.4080 0.0000", "0.0000 0.0000 6.1270"], "supercell_matrix": [[2, 4, 0], [2, -2, 0], [-1, -2, -2]], "nearest_image_Å": 13.6}, "run_times": ["a rough start in PBEsol or PBEsol+U, an HSE06 relaxation, and the couplings in HSE06 and then in the three other methods, in VASP (119 atoms): 8,472 s on 16 vCPUs (Intel Xeon)."]}